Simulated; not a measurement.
{"step": "SiI3CH2CHCH2* → SiI2CH2CHCH2* + I*", "face": "CoSi₂(110)", "about": "Part of a network of reactions for the thermal atomic layer deposition of CoSi2 on itself. The slab was cut from the crystal at rev-vdW-DF2's lattice (a = 5.349 Å), and is 7.6 Å thick, with its lowest 60% of atoms held and Co and Si outermost. In rev-vdW-DF2 its surface energy is 16% above that of the lowest face that was tried, (111), at chemical potentials midway between those of the film's equilibria with its two neighbouring solids. In rev-vdW-DF2's tests of this slab with Cl, CO and an adatom, a finer k-mesh than the energies' moved an energy of adsorption by up to 0.03 eV (1.8%), a wider cell (where the site was the same) by 0.02 eV (1.3%), and more held layers by 0.03 eV (1.8%), where the percentages are of those energies' mean size.", "method": "Plane-wave PAW DFT in our DFT code. rev-vdW-DF2 made the structures and vibrations, from starts that learned potentials proposed, and r²SCAN+rVV10, optB88-vdW and RPBE are single points on those structures. optB88-vdW is close kin to rev-vdW-DF2, so their agreement shows little, and RPBE has no dispersion, so it binds large fragments too weakly. A star marks what is adsorbed. Each fragment is alone in its cell on a clean face, where a film that grows is crowded and rough. Energies are electronic, with no zero-point energy unless they say so. The slab is Co30Si60, with its lowest 54 atoms held, in a cell of 1.21 nm² by 27.5 Å, with a dipole correction. Its k-mesh is 2×2 shifted for structures and 3×3 shifted for energies, which are extrapolated from a Gaussian smearing of 0.2 eV. Each energy had a search for lower electronic states. rev-vdW-DF2's also tested for a magnet, and the other methods have spin only where it found one. Wavenumbers are with the slab held still, so by the reduced mass the stretch of a bond to one of its atoms is too low, by up to about half where that atom is much the lighter. Reactants and products are each at their lowest found, and apart, from runs that aren't among those timed here. For a metal complex that any cycle doses, a whole silane, H2, O2, O3 and N2O, that is only among the forms in which it lands from the gas. Free molecules and solids were relaxed in rev-vdW-DF2 too, in cells and meshes of their own, and each method has one cutoff for them and the slab. Atoms count as bonded within 1.22 times the sum of their covalent radii plus 0.1 Å, and hollows of different stacking aren't told apart.", "search": "The learned potential PET-MAD began 18 scans and 40 guesses with the bonds half made, and refined the lowest, which it also tried at 24 other places. Another learned potential climbed from 32 copies of the lowest tops. DFT tried 4 of the lowest paths, and a lower one may exist. Moves between sites and conformers are taken to be faster than the step. One calculator jumped between all these structures, which is the likely cause of any warning on its trajectory's energy.", "known_errors": ["Against 15 barriers of small molecules on Ru, Rh, Ir and NiAl, derived from measurements (three are those of functionals that match molecular beams, one of them RPBE), the mean absolute error was 0.41 eV (46% of the mean size) in rev-vdW-DF2, 0.50 (55%) in r²SCAN+rVV10, 0.35 (39%) in optB88-vdW and 0.16 (18%) in RPBE. On average rev-vdW-DF2 put the 7 from the gas 0.56 eV (77%) too low, the 5 splittings on the surface 0.29 eV (31%) too low and the 3 recombinations 0.28 eV (22%) too high. In rev-vdW-DF2, 29 differences between them of over 0.2 eV (0.87 on average) were 58% off, and 86% had the right sign. So rev-vdW-DF2 missed our pass mark (0.2 eV and 25%, with differences under 50% off and 85% right in sign). RPBE met it. Trends between faces are barely tested. No measured case had a halogen, a precursor or a large ligand, or was on Mo or a silicide.", "A random 162 steps were searched again on PET-MAD alone, about three times as hard and from another seed. In rev-vdW-DF2 its top was over 0.1 eV lower (about 14% of a typical barrier) in 24, and that much higher in 11. Only 10 of the lower ones were converged saddles that lead to the products, and those were at most 0.5 eV lower.", "As a test of the program alone, VASP made r²SCAN+rVV10 single points on the same structures for 1099 steps of smaller fragments without spin. Its barriers differed from our DFT code's by a mean 0.004 eV (0.6% of their mean size), and by at most 0.03."], "outcome": "The top is a saddle that was converged on DFT's forces, with a negative curvature along its mode. DFT relaxations from its two sides gave the structures before and after it. Those could stop at 0.05 eV/Å, so either may be a shelf and no true minimum.", "top_above_the_reactants_eV": {"rev-vdW-DF2": 0.53, "r²SCAN+rVV10": 0.55, "optB88-vdW": 0.64, "RPBE": 0.65, "range": "0.12 eV, 20% of their mean size (0.11 eV without RPBE)"}, "top_above_the_free_molecule_eV": {"rev-vdW-DF2": -1.22, "r²SCAN+rVV10": -1.46, "optB88-vdW": -1.19, "RPBE": 0.66, "range": "2.12 eV, 187% of their mean size (0.27 eV without RPBE)", "signs": "differ, but only by RPBE's"}, "reaction_energy_eV": {"rev-vdW-DF2": -1.6, "r²SCAN+rVV10": -1.81, "optB88-vdW": -1.44, "RPBE": -1.38, "range": "0.43 eV, 28% of their mean size (0.37 eV without RPBE)", "signs": "agree"}, "rates": {"about": "By transition-state theory, at kT/h over the highest in free energy of the top and the two sides, with no tunnelling, diffusion or count of equivalent paths. Where two fragments meet, a constant is per site, and is to be multiplied by both coverages. The adsorbate's atoms vibrate harmonically on a rigid slab, with imaginary modes and those under 50 cm⁻¹ raised to that, which understates the entropy of what is loosely bound.", "°C": [200, 300, 400], "forward": {"rev-vdW-DF2_zero_point_change_to_the_top_eV": -0.03, "rev-vdW-DF2_prefactor_over_the_top_at_300_°C_per_s": "5.9e+12", "log10_rate_constant_per_s": {"rev-vdW-DF2": [7.4, 8.4, 9.1], "r²SCAN+rVV10": [7.2, 8.2, 8.9], "optB88-vdW": [6.2, 7.4, 8.2], "RPBE": [6.1, 7.3, 8.1], "range": [1.3, 1.1, 1.0], "range_without_RPBE": [1.2, 1.0, 0.9]}}, "backward": {"rev-vdW-DF2_zero_point_change_to_the_top_eV": -0.01, "rev-vdW-DF2_prefactor_over_the_top_at_300_°C_per_s": "3.0e+12", "log10_rate_constant_per_s": {"rev-vdW-DF2": [-10.0, -6.1, -3.3], "r²SCAN+rVV10": [-12.6, -8.2, -5.1], "optB88-vdW": [-9.6, -5.8, -3.0], "RPBE": [-9.1, -5.3, -2.6], "range": [3.5, 2.9, 2.5], "range_without_RPBE": [3.0, 2.4, 2.1]}}, "from_the_gas": {"about": "Of an ideal gas that is trapped at every collision, and then either leaves or takes this step, on 15 sites a nm².", "collisions_per_site_and_s_at_10_Pa": [3800.0, 3500.0, 3200.0], "log10_chance_per_collision": {"rev-vdW-DF2": [0.0, 0.0, 0.0], "r²SCAN+rVV10": [0.0, 0.0, 0.0], "optB88-vdW": [0.0, 0.0, 0.0], "RPBE": [-15.1, -13.7, -12.7], "range": [15.1, 13.7, 12.7], "range_without_RPBE": [0.0, 0.0, 0.0]}}}, "in_rev-vdW-DF2": {"apart": {"SiI3CH2CHCH2*": "C to 1 Si (×2); I to 1 Co", "SiI2CH2CHCH2*": "C to 1 Si (×2); Si to 1 Co and 1 Si; I to 1 Co and 1 Si", "I*": "I to 1 Co and 1 Si"}, "along_the_path": {"before": {"eV_against_the_top_on_the_structures_mesh": -0.5, "parting_Si9–I12_Å": 2.47, "bonded": "C to 1 Si (×2); I to 1 Co"}, "top": {"eV_against_the_top_on_the_structures_mesh": 0.0, "parting_Si9–I12_Å": 2.56, "bonded": "C to 1 Si (×2); I to 1 Co"}, "after": {"eV_against_the_top_on_the_structures_mesh": -1.45, "parting_Si9–I12_Å": 4.95, "bonded": "C to 1 Si (×2); Si to 1 Si; I to 1 Co; I to 1 Co and 1 Si"}}, "at_the_top": {"bonds_to_the_slab_Å": {"C1–Si(s)": [1.93], "C4–Si(s)": [1.96], "I10–Co(s)": [2.57]}, "own_bonds_Å": {"C1–C4": 1.53, "C4–C6": 1.53, "C6–Si9": 1.91, "Si9–I10": 2.66, "Si9–I11": 2.52, "Si9–I12": 2.56}, "bader_charge_e": -1.19, "bader_charges_e": {"C1": -0.62, "C4": -0.55, "C6": -0.66, "Si9": 1.53, "I10": -0.22, "I11": -0.45, "I12": -0.34}, "work_function_eV": {"clean": 5.09, "with_it": 4.83}, "d_band_centre_of_the_bonded_atoms_when_clean_eV": -1.17, "largest_move_of_a_slab_atom_Å": 0.2, "wavenumbers_cm-1": "52i 27 27 34 40 55 71 95 112 122 171 192 272 290 318 384 442 549 648 690 735 937 986 1024 1039 1094 1154 1197 1266 1359 1371 2891 2900 2934 2948 2964", "structure_Å": "C1 0.00 0.00 1.77; H2 -0.50 0.96 1.97; H3 -0.39 -0.73 2.49; C4 1.52 0.16 1.85; H5 1.95 -0.80 2.20; C6 1.91 1.29 2.82; H7 1.45 2.24 2.49; H8 1.53 1.06 3.83; Si9 3.76 1.67 3.04; I10 5.02 -0.59 2.43; I11 4.24 1.41 5.51; I12 4.30 4.17 2.93; Si(s) -0.54 -0.52 -0.01; Si(s) 2.21 0.40 0.04; Co(s) 4.20 -0.96 0.03"}}, "notes": ["SiI3CH2CHCH2* is taken as it lands from the gas, with no full bond from its Si to the slab. A form with one may be much lower, and may be the one in which it lands on another face."], "run_times": ["a search for a fragment's poses with the learned potential PET-MAD (102 atoms): 1,025 s on 16 vCPUs (AMD EPYC).", "a search for a step's saddles with the learned potential PET-MAD (102 atoms): 2,654 s on 16 vCPUs (Intel Xeon).", "rev-vdW-DF2 search for a saddle and its ends in our DFT code, with the learned potential PET-MAD choosing the steps, 2 runs (102 atoms): 1,357 to 3,295 s each on 16 vCPUs (Intel Xeon).", "rev-vdW-DF2 relaxation of a slab in our DFT code (90 atoms): 25 s on 16 vCPUs (AMD EPYC).", "rev-vdW-DF2 single point on a slab in our DFT code, with a search for lower electronic states, 3 runs (90 to 102 atoms): 54 to 509 s each on 16 vCPUs (AMD EPYC, Intel Xeon).", "r²SCAN+rVV10 single point on a slab in our DFT code, with a search for lower electronic states, 2 runs (90 to 102 atoms): 181 to 262 s each on 16 vCPUs (AMD EPYC, Intel Xeon).", "optB88-vdW single point on a slab in our DFT code, with a search for lower electronic states, 2 runs (90 to 102 atoms): 86 to 93 s each on 16 vCPUs (AMD EPYC).", "RPBE single point on a slab in our DFT code, with a search for lower electronic states, 2 runs (90 to 102 atoms): 65 s each on 16 vCPUs (AMD EPYC).", "searches for saddles and their ends with a learned potential, and not DFT (102 atoms): 30 s on one shared H100.", "rev-vdW-DF2 force constants of an adsorbate by finite differences in our DFT code, 2 runs (102 atoms): 561 to 565 s each on 16 vCPUs (AMD EPYC)."]}